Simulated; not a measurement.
{"formula": "IrPd3Ge2", "space_group": "Ibam", "property": "electric field gradients and quadrupole couplings", "method": {"name": "r²SCAN", "program": "our DFT code", "known_error": "These runs use's own PAW data, which differ from the ground state's."}, "notes": ["The gradients are for atoms at rest. Vzz is the tensor's principal value of largest size. A coupling is the size of eQVzz/h, for the isotope's tabulated quadrupole moment Q (Stone, IAEA, INDC(NDS)-0833, 2021). A site's number counts its element's sites in the structure's order.", "Spin–orbit coupling is left out, which can move the gradients at and beside Ir. In our tests it moved some heavy elements' by next to nothing, and Bi's in Bi₂Se₃ by over half."], "caution": "Some of these results are doubtful; see the notes after them.", "values": {"sites": {"Ir": {"Vzz_1e21_V_per_m2": 14.8, "asymmetry": 0.9, "Vzz_axis": "along b", "isotope": "191Ir", "quadrupole_coupling_size_MHz": 292, "highest_NQR_line_MHz": 165}, "Pd1": {"Vzz_1e21_V_per_m2": -4.73, "asymmetry": 0.66, "isotope": "105Pd", "quadrupole_coupling_size_MHz": 75.4, "highest_NQR_line_MHz": 21.1}, "Pd2": {"Vzz_1e21_V_per_m2": -4.02, "asymmetry": 0.06, "isotope": "105Pd", "quadrupole_coupling_size_MHz": 64.2, "highest_NQR_line_MHz": 19.2}, "Ge": {"Vzz_1e21_V_per_m2": -9.07, "asymmetry": 0.54, "isotope": "73Ge", "quadrupole_coupling_size_MHz": 43.0, "highest_NQR_line_MHz": 7.0}}}, "structure": {"cell": {"a": 5.419, "b": 12.671, "c": 5.47}, "sites": [["Ir", "4a", 0, 0, 0.25], ["Pd", "4b", 0.5, 0, 0.25], ["Pd", "8j", 0.2314, 0.3141, 0], ["Ge", "8j", 0.2325, 0.1249, 0]], "relaxed_in": "r²SCAN", "starting_structure": "a calculated one from the Alexandria database"}, "ground_state": {"method": "r²SCAN", "program": "our DFT code", "energy_above_hull_meV_per_atom": 64, "magnetic_order": "none"}, "notes_on_the_results": {"notes": ["By Löwdin's projections in our DFT code, Ir's d orbitals hold 8.12 electrons, and dxy + dx²−y² − (dxz + dyz)/2 − dz² is −0.05, with z along the axis of Vzz. These counts move charge from anions to cations, so they compare only between sites with like neighbours, and to about 0.03 electron. A positive imbalance makes Vzz more positive, but uneven p orbitals, which aren't counted, often outweigh it.", "The gradient at Pd1 and Pd2 is what is left of large parts that cancel. In our repeats of gradients over 0.3 × 10²¹ V/m² that passed our other checks, our DFT code's and VASP's sizes differed by over a quarter at 3 of 36 sites of Pd.", "The gradient at Ir is less sure than the known error says.", "At Pd1, Pd2 and Ge, a coarser mesh of k-points may change the gradient by up to a quarter, or by 0.04 × 10²¹ V/m² where it is small.", "Where the asymmetry is near 1, Vzz's sign and axis say little."]}, "run_times": {"this_property": ["Our DFT code, r²SCAN single point with electric field gradients (12 atoms, 1,125 k-points): 2.2 min on 4 vCPUs (Intel Xeon).", "Our DFT code, r²SCAN single point with electric field gradients on a coarser k-mesh as a check (12 atoms, 480 k-points): 52 s on 4 vCPUs (Intel Xeon).", "Our DFT code, r²SCAN single point (12 atoms, 480 k-points): 16 s on 16 vCPUs (AMD EPYC).", "Together these used 16 vCPU-minutes."]}}